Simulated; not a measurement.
{"material": "amorphous Ge₅₄Si₂₆Ti₂₀ oxide", "nominal_atomic_percent": {"Ge": 18.0, "O": 66.67, "Si": 8.67, "Ti": 6.67}, "how_its_cells_were_made": "The learned potential PET-MAD-S 1.6 cooled 6 melts of about 100 atoms (starting temperature 3500 to 4200 K) at 78 to 92 K/ps, with its pressure corrected to DFT's, to 45% of their starting temperature, and then to 300 K in a few ps. VASP, in r²SCAN+rVV10 without spin, then relaxed each glass's atoms and volume at 0 K. Springs kept the hot anions from pairing. So fast a quench leaves more disorder than a real glass has, and the composition may really crystallise or unmix.", "cells": 6, "density": {"method": "The volume that VASP's r²SCAN+rVV10 gave after the learned potential's quench.", "known_error": "It was 4% from the measured density (root mean square) in 45 oxide glasses and dense films.", "g_per_cm3": 3.25}, "thermal_conductivity": {"method": "Calculated by the harmonic theory of Allen and Feldman, in r²SCAN+rVV10 without spin, by our plane-wave PAW DFT code. That relaxed each cell's atoms again at its volume, to 0.003 eV/Å, and found its force constants by perturbation theory, at 500 eV and Γ. They were interpolated to 4×4×4 wavevectors, with the long-ranged forces of the Born charges. A mode's diffusivity sums its couplings to the others by the heat flux, and we gave that sum's delta function a Gaussian's standard deviation of 1.2 to 1.3 meV, which is four spacings of the lower half of the modes. The modes have Bose–Einstein statistics, and the structure is frozen at every temperature. Anharmonicity, the long free paths of sound waves, any electrons' heat and a film's interfaces are left out.", "known_error": "It usually reads low, and it failed its check on films. For about 55 bulk oxide glasses at room temperature, it gave a median 0.8 of the measured value, and 0.65 to 1.1 for eight in ten. About a quarter of those were measured as diffusivities, which we multiplied by our own heat capacities. For 19 oxide and nitride films the median was 0.8 too, but that range was 0.5 to 1.6, and it predicted the changes between one laboratory's films no better than assuming none. In–Zn and In–Ga–Zn oxides read 0.45 to 0.75, and no oxide of Hf or Zr could be checked. Other temperatures are nearly unchecked, and the cold values can be much lower still, as Si₃N₄'s was at 100 K.", "numerical_tests": "In tests on three to fourteen oxide cells each, other k-points, a higher cutoff or HSE06 moved the value at 300 K by under 2%. Twice the atoms moved Al₂O₃'s by 2%, and SiO₂'s by −1 ± 8%. VASP's force constants, with our own sum, agreed within 3% in two cells.", "cautions": ["Some of these results are doubtful; see the notes after them."], "at_300_k_w_per_m_k": 0.679, "its_standard_error_over_the_cells": 0.01, "by_cell_at_300_k_w_per_m_k": {"1": 0.743, "2": 0.668, "3": 0.667, "4": 0.653, "5": 0.667, "6": 0.678}, "thermal_diffusivity_at_300_k_mm2_per_s": 0.365, "by_temperature_w_per_m_k": {"100 K": 0.403, "150 K": 0.519, "200 K": 0.591, "250 K": 0.642, "300 K": 0.679, "400 K": 0.731, "500 K": 0.762, "600 K": 0.783}, "notes_on_the_results": {"cautions": ["In cell 2, some interpolated modes away from Γ are imaginary, and are left out."]}}, "minimum_thermal_conductivity": {"method": "Cahill and Pohl's formula, for comparison, with the speeds of sound from Voigt's averages of VASP's r²SCAN+rVV10 elastic constants. For those a learned potential proposed how the ions follow a strain.", "known_error": "For about 75 oxides and nitrides, the value at 300 K was a median 1.0 times the measured one, and 0.7 to 1.6 for eight in ten. Such cells' Young's moduli average about a fifth under the measured ones, so the speeds are probably a tenth low.", "longitudinal_and_transverse_speeds_km_per_s": [4.44, 2.57], "at_300_k_w_per_m_k": 0.81, "at_high_temperature_w_per_m_k": 0.88}, "thermodynamics": {"method": "Our harmonic sums over the same r²SCAN+rVV10 modes of our DFT code, at constant volume.", "known_error": "They weren't checked against measurements. They leave out anharmonicity, expansion, the glass transition and the configurational entropy.", "heat_capacity_j_per_g_k": {"100 K": 0.238, "150 K": 0.351, "200 K": 0.442, "250 K": 0.515, "300 K": 0.573, "400 K": 0.657, "500 K": 0.711, "600 K": 0.746}, "vibrational_entropy_at_300_k_j_per_k_and_mole_of_atoms": 17.8, "zero_point_energy_mev_per_atom": 85.0}, "vibrations": {"method": "Our sums over the same harmonic r²SCAN+rVV10 modes and Allen–Feldman diffusivities of our DFT code, with the cells pooled. A participation ratio is 1 where all atoms share a mode's energy equally.", "known_error": "They weren't checked against measurements. In four cells of various glasses, VASP's wavenumbers agreed within about 5 cm⁻¹ (root mean square). So small a cell describes the lowest band poorly, and overstates a localised mode's participation ratio.", "columns": ["per cent of the modes", "their mean diffusivity in mm²/s", "per cent of the conductivity at 300 K", "their mean participation ratio at Γ", "per cent of the infrared intensity at Γ, by the Born charges of every cell"], "by_wavenumber_per_cm": {"0 to 100": [9.0, 0.712, 25.8, 0.43, 0.3], "100 to 200": [15.5, 0.531, 32.0, 0.47, 1.3], "200 to 300": [16.4, 0.374, 22.2, 0.44, 6.0], "300 to 400": [11.6, 0.225, 8.6, 0.38, 6.8], "400 to 500": [8.0, 0.142, 3.2, 0.26, 5.2], "500 to 600": [8.3, 0.13, 2.5, 0.21, 8.3], "600 to 700": [7.4, 0.112, 1.6, 0.18, 10.2], "700 to 800": [5.3, 0.126, 1.0, 0.11, 14.7], "800 to 900": [6.1, 0.187, 1.3, 0.13, 20.0], "900 to 1000": [5.6, 0.19, 1.0, 0.14, 12.9], "1000 to 1100": [5.0, 0.195, 0.7, 0.11, 10.2], "1100 to 1200": [1.5, 0.128, 0.1, 0.06, 3.7], "1200 to 1300": [0.2, 0.027, 0.0, 0.03, 0.3]}}, "dielectric_response": {"method": "Perturbation theory in r²SCAN+rVV10 by our DFT code, on a shifted 2×2×2 mesh, with the ions' part from the harmonic modes at Γ. One soft mode can dominate that part in a cell, so these are medians over every cell.", "known_error": "These weren't themselves checked against measurements. In 356 oxide cells both constants were a median 2% above those of a method in VASP, whose static constant erred by about 25% against measured oxides. That one was 1.6 to 1.8 times too high for five of nine films with much La or Zr, and only 0.4 to 0.6 of the four highest measured constants, those of Nb₂O₅, SrTa₂O₆, LaLuO₃ and a bismuth borate.", "electronic_dielectric_constant": 2.82, "static_dielectric_constant": 6.39, "mean_born_charges_e": {"Ge": 3.42, "O": -1.78, "Si": 3.45, "Ti": 4.11}}, "run_times": ["r²SCAN+rVV10 relaxation, perturbation theory with a field and Allen–Feldman sums in our DFT code, 6 runs (99 to 102 atoms): 601 to 832 s each on 16 vCPUs (AMD EPYC)."]}